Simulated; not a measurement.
{"formula": "SrMnF4", "space_group": "Cmcm", "property": "effective masses", "method": {"name": "r²SCAN+U without spin–orbit coupling or phonons, as the bare bands' conductivity masses, averaged over each edge's carriers at 300 K", "program": "The DFT code and BoltzTraP2 26.3.1"}, "notes": ["A carrier's mass is the harmonic mean over directions.", "The distance to the next band is the least at one k-point, among the states within 0.1 eV of the edge.", "The moments are held in their order, which a real crystal may have lost at 300 K. Another order, even of nearly the same energy, can halve or double a heavy mass.", "Values are capped at 50 mₑ. A heavier mass is only rough, and the interpolation's noise can make it far too light.", "These masses can depend strongly on the U, and with the same U two codes differed by a quarter in one of our tests. Real carriers in such a crystal may hop as small polarons, which are left out.", "The remaining notes are on the crystal's structure and ground state.", "In our tests on five chlorides and bromides, the gap in r²SCAN with a U was up to 1.5 eV too narrow. We have tested no fluoride, whose gap may be several eV too narrow.", "r²SCAN+U can choose the wrong magnetic order, or give one to a crystal that really has none."], "caution": "Some of these results are doubtful; see the notes after them.", "structure": {"cell": {"a": 4.155, "b": 15.953, "c": 5.654}, "sites": [["Sr", "4c", 0, 0.3171, 0.25], ["Mn", "4c", 0, 0.0907, 0.25], ["F", "4a", 0, 0, 0], ["F", "4c", 0, 0.6187, 0.25], ["F", "8f", 0, 0.1904, 0.5096]], "relaxed_in": "r²SCAN+U (U = 1.7 eV on Mn)", "starting_structure": "a calculated one from the Alexandria database"}, "values": {"electron_mass_mₑ": 0.61, "electron_masses_by_direction_mₑ": {"along b": 0.57, "along c": 0.63, "along a": 0.65}, "electron_density_of_states_mass_mₑ": 0.61, "effective_density_of_conduction_states_at_300_K_per_cm3": 1.2e+19, "distance_to_the_next_conduction_band_of_its_spin_eV": 1.83, "hole_mass_mₑ": 13, "hole_masses_by_direction_mₑ": {"along c": 4.5, "along b": "over 50", "along a": "over 50"}, "hole_density_of_states_mass_mₑ": 18, "effective_density_of_valence_states_at_300_K_per_cm3": 2e+21, "distance_to_the_next_valence_band_of_its_spin_eV": 0.0}, "ground_state": {"method": "r²SCAN+U", "program": "dft", "energy_above_hull_meV_per_atom": 87, "magnetic_order": "antiferromagnetic"}, "notes_on_the_results": {"notes": ["Holes: 4.53 mₑ along c, 460 along b and 1100 along a, with a harmonic mean of 13.4. Their density-of-states mass, with all bands and valleys, is 18.3 mₑ. At the edge's own wavevector, the next band of its spin lies 0.02 eV lower. Among the states within 0.1 eV of the edge, that vertical distance falls to zero.", "The magnetic cell is twice as large as the crystal's primitive cell. That folds the bands, so the next band can be the same one, brought from another wavevector.", "The remaining notes are on the crystal's structure and ground state.", "Another structure of this formula, one from Alexandria in space group I4_1/a, lies 57 meV per atom below the crystal."], "on_the_method": {"known_error": "We have no test on magnets or on bands as narrow as its holes', whose masses depend strongly on the functional and the U, and whose real carriers often hop as small polarons."}}, "run_times": {"this_property": ["r²SCAN+U single point with band energies, 6 runs (24 atoms, 120 k-points, spin-polarised): from 21 s (bands at 1 k-point) to 83 s (bands at 320 k-points) on 16 vCPUs, summing to 4.9 min.", "BoltzTraP2, band interpolation and Boltzmann transport (24 atoms, 10 bands, 309 irreducible k-points): 7 s on 4 vCPUs (AMD EPYC).", "Together these used 79 vCPU-minutes."]}}